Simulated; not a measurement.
{"formula": "AgIr(SO4)2", "space_group": "C2/m", "property": "point defect", "of": {"defect": "Ag vacancy"}, "method": {"name": "HSE06 supercell at one k-point, with the atoms held where r²SCAN left them after a search in PBEsol, and corrected for its size", "program": "VASP 6.6.1, with our DFT code for the band gap and the permittivities, and pydefect 0.10.1 for the correction", "known_error": "This sort of defect wasn't checked systematically, but donors' levels deeper than 0.1 eV were 0.3 eV from measured ones on average, and anion vacancies' 0.5 eV; it binds localised holes less deeply than our study in r²SCAN, by up to 2 eV in the widest gaps."}, "notes": ["Charges from +1 to −1 were calculated, in a supercell of 96 atoms whose images lie 10.5 Å apart. There, at one mean-value k-point, away from Γ, VASP relaxed six defect structures with PBEsol, and then, with r²SCAN, the best at each charge that the defect held. A relaxation stops, often at its first step in the second functional, once it is predicted to gain under 4 meV more in the first or 8 meV in the second, and that gain is counted. One that runs out of steps may have up to 50 meV left. The size correction (after Kumagai and Oba) uses a static permittivity of 5.0 to 9.9 by axis.", "In such a compound of Ir, HSE06's gap may be too wide as well as too narrow, and the levels' depths err with it.", "The remaining notes are on the crystal's structure and ground state.", "r²SCAN puts Cu's and Ag's filled d levels too high, so such a compound's gap is typically 0.8 to 1.5 eV too narrow, and can close."], "caution": "Some of these results are doubtful; see the notes after them.", "structure": {"cell": {"a": 7.971, "b": 5.164, "c": 7.334, "beta": 93.21}, "sites": [["Ag", "2a", 0, 0, 0], ["Ir", "2c", 0, 0, 0.5], ["S", "4i", 0.3666, 0, 0.7143], ["O", "4i", 0.2544, 0, 0.5464], ["O", "4i", 0.2884, 0, 0.8865], ["O", "8j", 0.0209, 0.2643, 0.2932]], "relaxed_in": "r²SCAN", "starting_structure": "a calculated one, made by putting other elements into a structure from the Materials Project or the Crystallography Open Database and relaxing it with the learned potential PET-OMat"}, "values": {"host_band_gap_eV": 3.62, "stable_charges": [0, -1], "further_charges_may_be_stable": true, "transition_levels": [{"charges": "0/-1", "above_valence_band_eV": null, "below_conduction_band_eV": null}]}, "ground_state": {"method": "r²SCAN", "program": "our DFT code", "energy_above_hull_meV_per_atom": 0, "magnetic_order": "none"}, "notes_on_the_results": {"notes": ["VASP then ran HSE06 on two of the defect's structures and on the perfect cell, with the atoms held. Those are the states that were stable in r²SCAN or might become so, and the hybrid hasn't tested any other charge. The valence-band top is the perfect cell's highest level, moved by r²SCAN's step from its k-point to the true top, and the gap of 3.6 eV is HSE06's by our DFT code. These values leave out spin–orbit coupling, which hardly changes the ground state's gap.", "As the Fermi level rises through the gap, the defect's charge goes from 0 to −1. (0/−1) isn't settled: at a charge of 0, the study in r²SCAN, with self-interaction taken out, traps its hole, and the hybrid binds it less than that study does, and by under 0.6 eV if at all, on a structure from that study. It isn't known whether the defect can turn positive.", "Counting from the valence-band top, the study from r²SCAN's energies, in the same gap, has (0/−1) at 0.90 eV. That study's energy at a charge of 0 isn't plain r²SCAN's, whose self-interaction tends to spread a carrier. The trapped hole's energy is taken from its orbital, as calculated in the same structure without that carrier.", "At a charge of −1, its 6 nearest O (at first 2.49 to 2.54 Å away) move about 0.05 Å outwards.", "With self-interaction taken out, the study in r²SCAN traps a hole 0.90 eV from the valence-band top, at a charge of 0. Methods can differ by half an eV or more on such a carrier, even on one structure.", "These further numbers aren't settled. A state at a charge of 0 isn't counted, since a carrier is bound less than in r²SCAN with its self-interaction taken out. If it is counted, then by HSE06's own states, at 0 and −1, (0/−1) lies 0.47 eV above the valence-band top.", "No starting structure put a second hole into the first one's distortion, so a state with two may lie lower than any here, which would deepen its level or add one."]}, "run_times": {"this_property": ["Our DFT code, r²SCAN single point (12 atoms, 64 k-points): 7 s on 4 vCPUs (Intel Xeon 6975P-C).", "Our DFT code, HSE06 single point with band energies (12 atoms, 64 k-points, bands at 3 k-points): 55 s on 16 vCPUs (Intel Xeon).", "Our DFT code, r²SCAN single point with band energies (12 atoms, 147 k-points, bands at 4 k-points): 7 s on 4 vCPUs (AMD EPYC 9R45).", "Our DFT code, r²SCAN DFPT Γ-point phonons, permittivity and Born charges with their ground state (12 atoms, 96 k-points, further k-points of its own for the field's response): 40 s on 16 vCPUs (AMD EPYC).", "pydefect, finite-size charge corrections, 11 runs: 2 to 4 s each on 4 vCPUs, summing to 33 s.", "Its runs, timed or not, include those on the perfect crystal, and the semilocal search for the defect's structures."]}}